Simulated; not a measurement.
{"subject": "A step of wet etching: the Si–O bond of Si(OH)₂F–OSi(OH)₃, attacked in water by H₃PO₄, with 1 further water molecule", "context": "The cluster is a free molecule that stands for one site of SiO₂, with no lattice to hold it. The etchant is met in hot phosphoric acid. Clusters and etchants are crossed systematically, so this needn't be a workable etch, and one step's rate isn't a film's etch rate.", "cluster_smiles": "O[Si](O)(O)[O:2][Si:1](O)(O)F", "etchant_smiles": "[OH:3]P(O)(O)=O", "numbered_atoms": "1 is the centre, 2 leaves it, and 3 or an atom like it attacks. Protons on N, O, S and halogens are free to move, so the names are of the starting forms.", "total_charge": 0, "method": {"search": "A learned potential (OrbMol-v2), with a correction for the solvent that we fitted to DFT, searched at random for the complexes, intermediates and saddles, with protons passing directly or by way of the other molecules. It kept only paths on which the named etchant breaks the named bond, though a water may bind the centre too, and which leave the cluster's other bonds whole. So an attack by another of the molecules, on another bond or on a capping group may be faster. Most of that search ran on a quicker network that we taught to copy the potential, which then refined the lowest. All structures are closed shells, so no path by way of radicals, or of the solid's own electrons and holes, was searched.", "structures_and_vibrations": "B3LYP-D4 in PySCF, in a C-PCM continuum of water with SMD's radii (but at least 2 Å for metals), then converged the lowest candidates, followed each saddle downhill to both its ends by relaxations in short steps, and gave the vibrations, by differences of its forces. Its basis is def2-SVP on H to F, and def2-TZVP on heavier atoms without the main groups' f functions, with diffuse functions on N, chalcogens and halogens. Every structure, vibration and energy here is from DFT or beyond. ", "energies": "Final energies are single points by PySCF, in the def2-TZVPD basis with density fitting, in SMD's continuum of water at 25 °C, with SMD18's radii for Br and I and at least 2 Å for each metal. Elements past Kr have def2's scalar-relativistic core potentials, and there is no other relativity, no spin–orbit coupling and no counterpoise correction. The second continuum is C-PCM, with 1.2 times the van der Waals radii (1.32 Å for H, and at least 2.4 Å for metals) and no surface tensions. The values in a vacuum are on the same structures. There most ions with two or more negative charges don't bind their last electrons, which only the basis holds in. CCSD(T) is a composite estimate of its basis limit in a vacuum, with ωB97M-V's solvation energy added: Hartree–Fock in quadruple zeta, MP2's correlation extrapolated from triple and quadruple zeta (both by PySCF), and Psi4's DLPNO-CCSD(T) less its local MP2 in triple zeta, with its normal cut-offs, but for a tight one on pairs and looser ones on triples. The bases are jun-cc-pV(n+d)Z for H, B to F and Al to Cl, cc-pwCVnZ for the d block, and aug-cc-pwCVnZ less its highest diffuse shell for the heavier p block, with core potentials from Cu on. The d block's outer cores and the heavier p block's d shells are correlated, and other cores are frozen. On 14 small reactions of ours, the local approximation was 0.014 eV (0.6% of their mean size) from canonical CCSD(T) on average, and at most 0.04 eV (3%), and bound every complex a little too weakly.", "charges_and_bond_orders": "Charges, Wiberg's bond orders (both in intrinsic atomic orbitals) and frontier levels are ωB97M-V's in SMD. Atoms are numbered by their lines in that point's own structure, and angles are in degrees.", "free_energies": "A free energy adds to each method's energy the zero-point and thermal terms of a rigid rotor and harmonic oscillator, with Grimme's free-rotor entropy for soft modes, at 1 mol/L. Each state is the lowest arrangement that was found for it, with no symmetry number or entropy of conformers, so values are for one bond. Changes of conformer and of hydrogen bonds, the moves of protons away from an intermediate's centre or within the reactants' and products' complexes, and a metal's uptake of water are all taken to be fast.", "barriers_and_rates": "The barrier is the largest rise in free energy along the path, from the separate reactants, their complex, or any intermediate that is reached before that rise's top. B3LYP-D4, with estimated thermal terms, judges which minima off the path are so reached. But where such a minimum seemed deep enough to raise the barrier, and its way in lay within about 30 kJ/mol of that top, ωB97M-V at 25 °C settles it for all methods. Every method's barrier is along the path that is lowest by ωB97M-V, which needn't be its own lowest. Rates are Eyring's, with no tunnelling or recrossing. The continuum is that of pure water at 25 °C at every temperature, which is a rough stand-in for a hot or concentrated bath, and its own entropy is counted in the energy. Bringing molecules together costs a gas's entropy here, so a barrier from the separate reactants probably grows too fast with temperature, by roughly 15 kJ/mol in 100 K, and these rates give no reliable activation energy."}, "known_errors": "These calculations missed their check against measurements, in every method. On 31 measured rates of molecules in water, ωB97M-V's barriers are 13 kJ/mol (17%) off on average, which is over a hundredfold in rate. It orders 49 of 53 clearly different pairs of molecules' rates rightly, but its differences are about as far off as the measured ones are large. Against 19 etch rates of Si, Ge and their compounds, each taken as one site's barrier, it's 27 kJ/mol (30%) off, and orders only 16 of 21 clear pairs rightly, so it doesn't predict selectivities. Its 22 activation energies are 30 kJ/mol (51%) too low on average. No molecule tested an oxidation, fluoride's attack on Si, or any bond of Si or Ge but Si–O, and nothing tested HfO₂, ZrO₂, a low-k film or any III–V compound but AlN. For Si–O bonds, ωB97M-V's barriers are 13 kJ/mol (19%) too high on average for four methylsiloxanes with H₃O⁺ and OH⁻, but 30 (30%) too low against six etch rates of silica. In our own tests, three new searches in place of the one, with an earlier and less thorough way of following them up, moved 102 barriers by 4 kJ/mol (6%) on average, 13 of them by over 10, and by at most 26. Converging and vibrating the structures again in a triple-zeta basis on every atom moved 21 smaller cases' barriers by 1.2 kJ/mol (1.4%) on average, and by at most 4. The forces leave out the grid's response. Adding it, on a finer grid, moved 34 structures' free energies by 0.3 kJ/mol on average (0.4% of a typical barrier), and by at most 3.", "separate_reactants": {"about": "The zero of every level is the cluster alone at 1 mol/L, and the etchant together with its waters at 1 mol/L, each in the continuum.", "cluster": {"centre": "Si6", "centre's_charge": 2.04, "centre's_neighbours": [{"atoms": "Si6–O5", "group": "O(Si), which leaves", "length_ang": 1.609, "bond_order": 0.73, "charge": -1.03, "hydrogen_bonds_accepted": 0}, {"atoms": "Si6–O7", "group": "OH", "length_ang": 1.621, "bond_order": 0.78, "charge": -0.91, "hydrogen_bonds_accepted": 0, "angle_from_the_leaving_atom": 114}, {"atoms": "Si6–O8", "group": "OH", "length_ang": 1.618, "bond_order": 0.78, "charge": -0.91, "hydrogen_bonds_accepted": 0, "angle_from_the_leaving_atom": 109}, {"atoms": "Si6–F9", "group": "F", "length_ang": 1.608, "bond_order": 0.63, "charge": -0.58, "hydrogen_bonds_accepted": 0, "angle_from_the_leaving_atom": 106}], "highest_filled_eV": -11.588, "lowest_empty_eV": 0.46, "imaginary_modes_counted_as_real_per_cm": ["20i"]}, "etchant_with_its_waters": {"molecules": "H₃PO₄ + H₂O", "highest_filled_eV": -11.222}}, "mechanism": "associative: the centre takes a new group, and the bond breaks afterwards", "lowest_path_found": [{"point": "the reactants' complex", "molecules": "Si₂H₅O₆F + H₃PO₄ + H₂O", "free_energy_at_25_C_kJ_per_mol": {"ωB97M-V": 0.7, "PBE0-D3(BJ)": -6.3, "r²SCAN-D4": -7.4, "LC-ωPBE-D3(BJ)": 1.5, "ωB97M-V in C-PCM": -4.3}, "energy_without_thermal_terms_by_ωB97M-V_kJ_per_mol": -77.1, "centre": "Si6", "centre's_charge": 2.01, "centre's_neighbours": [{"atoms": "Si6–O5", "group": "O(Si), which leaves", "length_ang": 1.621, "bond_order": 0.73, "charge": -1.02, "hydrogen_bonds_accepted": 0}, {"atoms": "Si6–O7", "group": "OH", "length_ang": 1.633, "bond_order": 0.74, "charge": -0.89, "hydrogen_bonds_accepted": 1, "angle_from_the_leaving_atom": 110}, {"atoms": "Si6–O8", "group": "OH", "length_ang": 1.617, "bond_order": 0.79, "charge": -0.92, "hydrogen_bonds_accepted": 0, "angle_from_the_leaving_atom": 114}, {"atoms": "Si6–F9", "group": "F", "length_ang": 1.599, "bond_order": 0.64, "charge": -0.58, "hydrogen_bonds_accepted": 0, "angle_from_the_leaving_atom": 107}]}, {"point": "saddle 1", "what": "Between the two ends of its descents, Si6–O10 forms.", "unstable_mode_per_cm": "78i", "that_mode_mostly_changes": ["Si6–O10"], "free_energy_at_25_C_kJ_per_mol": {"ωB97M-V": 16.8, "PBE0-D3(BJ)": 15.4, "r²SCAN-D4": 13.2, "LC-ωPBE-D3(BJ)": 15.8, "ωB97M-V in C-PCM": 11.3}, "energy_without_thermal_terms_by_ωB97M-V_kJ_per_mol": -49.3, "note": "By ωB97M-V, with the thermal terms, it lies under a neighbouring minimum, and so is no barrier from that side.", "centre": "Si6", "centre's_charge": 1.96, "centre's_neighbours": [{"atoms": "Si6–O5", "group": "O(Si), which leaves", "length_ang": 1.642, "bond_order": 0.68, "charge": -1.02, "hydrogen_bonds_accepted": 0}, {"atoms": "Si6–O7", "group": "OH", "length_ang": 1.665, "bond_order": 0.69, "charge": -0.87, "hydrogen_bonds_accepted": 1, "angle_from_the_leaving_atom": 117}, {"atoms": "Si6–O8", "group": "OH", "length_ang": 1.643, "bond_order": 0.75, "charge": -0.91, "hydrogen_bonds_accepted": 0, "angle_from_the_leaving_atom": 119}, {"atoms": "Si6–F9", "group": "F", "length_ang": 1.657, "bond_order": 0.55, "charge": -0.63, "hydrogen_bonds_accepted": 0, "angle_from_the_leaving_atom": 96}, {"atoms": "Si6–O10", "group": "O(P)", "length_ang": 2.088, "bond_order": 0.29, "charge": -0.99, "hydrogen_bonds_accepted": 0, "angle_from_the_leaving_atom": 86}]}, {"point": "intermediate 1", "what": "an adduct", "molecules": "Si₂H₈PO₁₀F + H₂O", "free_energy_at_25_C_kJ_per_mol": {"ωB97M-V": 20.1, "PBE0-D3(BJ)": 17.5, "r²SCAN-D4": 14.3, "LC-ωPBE-D3(BJ)": 17.8, "ωB97M-V in C-PCM": 12.4}, "energy_without_thermal_terms_by_ωB97M-V_kJ_per_mol": -54.8, "centre": "Si6", "centre's_charge": 1.94, "centre's_neighbours": [{"atoms": "Si6–O5", "group": "O(Si), which leaves", "length_ang": 1.661, "bond_order": 0.67, "charge": -1.02, "hydrogen_bonds_accepted": 0}, {"atoms": "Si6–O7", "group": "OH", "length_ang": 1.67, "bond_order": 0.7, "charge": -0.88, "hydrogen_bonds_accepted": 1, "angle_from_the_leaving_atom": 121}, {"atoms": "Si6–O8", "group": "OH", "length_ang": 1.677, "bond_order": 0.68, "charge": -0.87, "hydrogen_bonds_accepted": 1, "angle_from_the_leaving_atom": 118}, {"atoms": "Si6–F9", "group": "F", "length_ang": 1.684, "bond_order": 0.53, "charge": -0.64, "hydrogen_bonds_accepted": 0, "angle_from_the_leaving_atom": 93}, {"atoms": "Si6–O14", "group": "O(P)", "length_ang": 1.859, "bond_order": 0.41, "charge": -0.97, "hydrogen_bonds_accepted": 0, "angle_from_the_leaving_atom": 88}]}, {"point": "saddle 2", "what": "Between the two ends of its descents, H24 moves from O15 to O5.", "unstable_mode_per_cm": "550i", "that_mode_mostly_changes": ["O15–H24", "O5–H24"], "free_energy_at_25_C_kJ_per_mol": {"ωB97M-V": 51.0, "PBE0-D3(BJ)": 46.6, "r²SCAN-D4": 41.5, "LC-ωPBE-D3(BJ)": 47.6, "ωB97M-V in C-PCM": 49.2}, "energy_without_thermal_terms_by_ωB97M-V_kJ_per_mol": -17.5, "centre": "Si6", "centre's_charge": 1.94, "centre's_neighbours": [{"atoms": "Si6–O5", "group": "OH(Si), which leaves", "length_ang": 1.878, "bond_order": 0.4, "charge": -0.92, "hydrogen_bonds_accepted": 0}, {"atoms": "Si6–O7", "group": "OH", "length_ang": 1.654, "bond_order": 0.74, "charge": -0.91, "hydrogen_bonds_accepted": 0, "angle_from_the_leaving_atom": 86}, {"atoms": "Si6–O8", "group": "OH", "length_ang": 1.66, "bond_order": 0.71, "charge": -0.89, "hydrogen_bonds_accepted": 0, "angle_from_the_leaving_atom": 86}, {"atoms": "Si6–F9", "group": "F", "length_ang": 1.688, "bond_order": 0.53, "charge": -0.64, "hydrogen_bonds_accepted": 0, "angle_from_the_leaving_atom": 179}, {"atoms": "Si6–O14", "group": "O(P)", "length_ang": 1.689, "bond_order": 0.6, "charge": -0.97, "hydrogen_bonds_accepted": 0, "angle_from_the_leaving_atom": 90}], "other_changing_bonds": [{"atoms": "O5–H24", "length_ang": 1.179, "bond_order": 0.44}, {"atoms": "O15–H24", "length_ang": 1.244, "bond_order": 0.39}]}, {"point": "intermediate 2", "what": "an adduct", "molecules": "Si₂H₈PO₁₀F + H₂O", "free_energy_at_25_C_kJ_per_mol": {"ωB97M-V": 47.8, "PBE0-D3(BJ)": 48.3, "r²SCAN-D4": 45.9, "LC-ωPBE-D3(BJ)": 47.6, "ωB97M-V in C-PCM": 49.7}, "energy_without_thermal_terms_by_ωB97M-V_kJ_per_mol": -29.3, "centre": "Si6", "centre's_charge": 1.95, "centre's_neighbours": [{"atoms": "Si6–O5", "group": "OH(Si), which leaves", "length_ang": 1.953, "bond_order": 0.34, "charge": -0.85, "hydrogen_bonds_accepted": 0}, {"atoms": "Si6–O7", "group": "OH", "length_ang": 1.648, "bond_order": 0.75, "charge": -0.91, "hydrogen_bonds_accepted": 0, "angle_from_the_leaving_atom": 84}, {"atoms": "Si6–O8", "group": "OH", "length_ang": 1.65, "bond_order": 0.73, "charge": -0.89, "hydrogen_bonds_accepted": 0, "angle_from_the_leaving_atom": 83}, {"atoms": "Si6–F9", "group": "F", "length_ang": 1.671, "bond_order": 0.55, "charge": -0.63, "hydrogen_bonds_accepted": 0, "angle_from_the_leaving_atom": 179}, {"atoms": "Si6–O14", "group": "O(P)", "length_ang": 1.678, "bond_order": 0.61, "charge": -0.97, "hydrogen_bonds_accepted": 0, "angle_from_the_leaving_atom": 89}]}, {"point": "saddle 3", "what": "Between the two ends of its descents, Si6–O5 breaks.", "unstable_mode_per_cm": "121i", "that_mode_mostly_changes": ["O5–Si6"], "free_energy_at_25_C_kJ_per_mol": {"ωB97M-V": 51.0, "PBE0-D3(BJ)": 52.2, "r²SCAN-D4": 49.9, "LC-ωPBE-D3(BJ)": 53.8, "ωB97M-V in C-PCM": 52.2}, "energy_without_thermal_terms_by_ωB97M-V_kJ_per_mol": -22.5, "centre": "Si6", "centre's_charge": 1.99, "centre's_neighbours": [{"atoms": "Si6–O5", "group": "OH(Si), which leaves", "length_ang": 2.312, "bond_order": 0.18, "charge": -0.88, "hydrogen_bonds_accepted": 0}, {"atoms": "Si6–O7", "group": "OH", "length_ang": 1.629, "bond_order": 0.77, "charge": -0.9, "hydrogen_bonds_accepted": 0, "angle_from_the_leaving_atom": 79}, {"atoms": "Si6–O8", "group": "OH", "length_ang": 1.635, "bond_order": 0.75, "charge": -0.88, "hydrogen_bonds_accepted": 1, "angle_from_the_leaving_atom": 79}, {"atoms": "Si6–F9", "group": "F", "length_ang": 1.637, "bond_order": 0.59, "charge": -0.61, "hydrogen_bonds_accepted": 0, "angle_from_the_leaving_atom": 179}, {"atoms": "Si6–O14", "group": "O(P)", "length_ang": 1.65, "bond_order": 0.65, "charge": -0.97, "hydrogen_bonds_accepted": 0, "angle_from_the_leaving_atom": 83}]}, {"point": "the products' complex", "molecules": "SiH₄PO₆F + SiH₄O₄ + H₂O", "free_energy_at_25_C_kJ_per_mol": {"ωB97M-V": 22.0, "PBE0-D3(BJ)": 13.7, "r²SCAN-D4": 13.9, "LC-ωPBE-D3(BJ)": 22.2, "ωB97M-V in C-PCM": 19.9}, "energy_without_thermal_terms_by_ωB97M-V_kJ_per_mol": -50.9, "centre": "Si6", "centre's_charge": 2.02, "centre's_neighbours": [{"atoms": "Si6–O5", "group": "OH(Si), which leaves", "length_ang": 3.421, "bond_order": 0, "charge": -0.9, "hydrogen_bonds_accepted": 1}, {"atoms": "Si6–O7", "group": "OH", "length_ang": 1.61, "bond_order": 0.8, "charge": -0.92, "hydrogen_bonds_accepted": 0}, {"atoms": "Si6–O8", "group": "OH", "length_ang": 1.612, "bond_order": 0.8, "charge": -0.93, "hydrogen_bonds_accepted": 0}, {"atoms": "Si6–F9", "group": "F", "length_ang": 1.595, "bond_order": 0.64, "charge": -0.58, "hydrogen_bonds_accepted": 0}, {"atoms": "Si6–O14", "group": "O(P)", "length_ang": 1.649, "bond_order": 0.65, "charge": -0.97, "hydrogen_bonds_accepted": 0}]}], "barrier": {"at_25_C_kJ_per_mol": {"ωB97M-V": 51.0, "PBE0-D3(BJ)": 58.5, "r²SCAN-D4": 57.2, "LC-ωPBE-D3(BJ)": 53.8, "ωB97M-V in C-PCM": 56.5}, "range_over_the_methods_kJ_per_mol": 7.5, "that_range_as_percent_of_ωB97M-V's_barrier": 15, "by_ωB97M-V_it_runs": "from the separate reactants to saddle 3", "its_parts_by_ωB97M-V_kJ_per_mol": {"energy_in_a_vacuum": -38.9, "the_continuum": 16.4, "zero_point_energy": 13.3, "thermal_enthalpy": -4.6, "minus_T_times_entropy": 64.8}, "the_same_rise_by_the_structures'_B3LYP-D4_kJ_per_mol": 44.5}, "rates": [{"celsius": 25, "barrier_by_ωB97M-V_kJ_per_mol": 51.0, "log10_of_the_rate_per_second_with_1_mol_per_L_of_etchant": {"ωB97M-V": 3.9, "PBE0-D3(BJ)": 2.5, "r²SCAN-D4": 2.8, "LC-ωPBE-D3(BJ)": 3.4, "ωB97M-V in C-PCM": 2.9}, "log10_of_the_dilute_rate_constant_from_the_separate_reactants_by_ωB97M-V_L_per_mol_s": 3.9}, {"celsius": 80, "barrier_by_ωB97M-V_kJ_per_mol": 63.2, "log10_of_the_rate_per_second_with_1_mol_per_L_of_etchant": {"ωB97M-V": 3.5, "PBE0-D3(BJ)": 3.4, "r²SCAN-D4": 3.7, "LC-ωPBE-D3(BJ)": 3.2, "ωB97M-V in C-PCM": 3.4}}, {"celsius": 160, "barrier_by_ωB97M-V_kJ_per_mol": 80.9, "log10_of_the_rate_per_second_with_1_mol_per_L_of_etchant": {"ωB97M-V": 3.2, "PBE0-D3(BJ)": 3.2, "r²SCAN-D4": 3.5, "LC-ωPBE-D3(BJ)": 3.0, "ωB97M-V in C-PCM": 3.2}}], "another_path": {"mechanism": "associative: the centre takes a new group, and the bond breaks afterwards", "points": ["the reactants' complex", "saddle 1", "intermediate 1", {"point": "saddle 4", "what": "Between the two ends of its descents, Si6–O5 breaks and H24 moves from O15 to O5.", "unstable_mode_per_cm": "615i", "that_mode_mostly_changes": ["O15–H24", "O5–H24"], "free_energy_at_25_C_kJ_per_mol": {"ωB97M-V": 53.9, "PBE0-D3(BJ)": 48.8, "r²SCAN-D4": 43.7, "LC-ωPBE-D3(BJ)": 49.9, "ωB97M-V in C-PCM": 53.7}, "energy_without_thermal_terms_by_ωB97M-V_kJ_per_mol": -16.2, "centre": "Si6", "centre's_charge": 1.94, "centre's_neighbours": [{"atoms": "Si6–O5", "group": "OH(Si), which leaves", "length_ang": 1.918, "bond_order": 0.39, "charge": -0.93, "hydrogen_bonds_accepted": 0}, {"atoms": "Si6–O7", "group": "OH", "length_ang": 1.65, "bond_order": 0.75, "charge": -0.91, "hydrogen_bonds_accepted": 0, "angle_from_the_leaving_atom": 89}, {"atoms": "Si6–O8", "group": "OH", "length_ang": 1.658, "bond_order": 0.71, "charge": -0.89, "hydrogen_bonds_accepted": 0, "angle_from_the_leaving_atom": 85}, {"atoms": "Si6–F9", "group": "F", "length_ang": 1.674, "bond_order": 0.53, "charge": -0.64, "hydrogen_bonds_accepted": 0, "angle_from_the_leaving_atom": 180}, {"atoms": "Si6–O14", "group": "O(P)", "length_ang": 1.687, "bond_order": 0.6, "charge": -0.97, "hydrogen_bonds_accepted": 0, "angle_from_the_leaving_atom": 89}], "other_changing_bonds": [{"atoms": "O5–H24", "length_ang": 1.192, "bond_order": 0.43}, {"atoms": "O15–H24", "length_ang": 1.23, "bond_order": 0.4}]}, "the products' complex"], "barrier_at_25_C_kJ_per_mol": {"ωB97M-V": 53.9, "PBE0-D3(BJ)": 55.0, "r²SCAN-D4": 51.1, "LC-ωPBE-D3(BJ)": 49.9, "ωB97M-V in C-PCM": 57.9}}, "net_reaction": {"about": "That bond's reaction with the neutral reagent, between separate molecules in the continuum with no explicit water, each at 1 mol/L but for water, which is pure. Against eight measured equilibria, ωB97M-V's net reactions are 28 kJ/mol (109%) too favourable for the four in which HF replaces a borate's OH, and 6 (47%) off on average for the rest.", "smiles": "O=P(O)(O)O + O[Si](O)(O)O[Si](O)(O)F >> O=P(O)(O)O[Si](O)(O)F + O[Si](O)(O)O", "free_energy_at_25_C_kJ_per_mol": {"ωB97M-V": 15.3, "PBE0-D3(BJ)": 15.3, "r²SCAN-D4": 15.9, "LC-ωPBE-D3(BJ)": 15.0, "CCSD(T)": 15.6, "ωB97M-V in C-PCM": 17.3}, "energy_without_thermal_terms_by_ωB97M-V_kJ_per_mol": 14.6}, "starts_in_the_search": 11375, "series": ["Si–OSi(OH)₃, with OH or F on the centre, in which what changes is the number of F groups on the centre", "M(OH)₂F–OM(OH)₃, in which what changes is the element M", "Si(OH)₂F–OSi(OH)₃ with each etchant"], "structures_ang": {"the separate cluster": ["O -1.373 -2.008 1.056", "Si -1.193 -0.834 -0.059", "O -0.459 -1.336 -1.431", "O -2.723 -0.322 -0.278", "O -0.245 0.373 0.488", "Si 1.176 1.127 0.499", "O 1.483 1.993 -0.837", "O 2.341 0.025 0.709", "F 1.125 2.130 1.755", "H -0.593 -2.498 1.358", "H -0.848 -2.066 -1.935", "H -2.898 0.391 -0.910", "H 0.929 2.752 -1.075", "H 3.277 0.275 0.660"], "the reactants' complex": ["O -3.000 0.186 2.057", "Si -1.786 -0.220 1.059", "O -1.579 0.990 -0.031", "O -2.147 -1.586 0.255", "O -0.390 -0.393 1.907", "Si 1.206 -0.614 1.737", "O 1.833 0.551 0.779", "O 1.617 -2.072 1.170", "F 1.846 -0.520 3.199", "O 0.909 -1.286 -3.613", "P 0.578 -0.756 -2.171", "O 1.926 -0.027 -1.840", "O -0.559 0.305 -2.389", "O 0.204 -1.784 -1.158", "O 0.350 2.780 0.593", "H -3.257 -0.406 2.780", "H -0.978 1.742 0.214", "H -1.428 -1.881 -0.350", "H 1.380 1.439 0.760", "H 1.240 -2.249 0.277", "H 0.184 -1.745 -4.074", "H 2.015 0.224 -0.876", "H -1.018 0.599 -1.544", "H 0.601 3.384 -0.125", "H 0.252 3.338 1.382"], "saddle 1": ["O -1.261 1.638 -1.258", "Si 0.338 1.937 -1.160", "O 0.658 2.237 0.438", "O 0.702 3.225 -2.086", "O 1.262 0.732 -1.722", "Si 1.486 -0.887 -1.565", "O 2.437 -1.400 -0.298", "O 0.459 -1.916 -2.330", "F 2.670 -1.009 -2.718", "O -0.009 -0.794 -0.110", "P -0.113 -0.978 1.382", "O 1.156 -1.717 1.923", "O -0.279 0.407 2.096", "O -1.298 -1.843 1.868", "O -3.635 -0.829 1.867", "H -1.569 0.802 -0.871", "H 1.556 2.510 0.688", "H 0.300 4.084 -1.888", "H 3.352 -1.633 -0.521", "H -0.370 -2.085 -1.860", "H -3.853 -0.442 1.003", "H 1.859 -1.713 1.202", "H 0.092 1.175 1.564", "H -3.706 -0.090 2.495", "H -2.235 -1.410 1.863"], "intermediate 1": ["O 2.871 0.091 -0.055", "Si 2.034 1.185 0.820", "O 1.568 0.396 2.203", "O 3.013 2.443 1.156", "O 0.778 1.838 0.027", "Si -0.625 1.278 -0.663", "O -0.617 0.623 -2.199", "O -1.978 1.136 0.318", "F -1.071 2.809 -1.206", "O 0.396 -1.986 1.807", "P -0.653 -1.587 0.724", "O -1.986 -1.176 1.430", "O -0.868 -2.850 -0.132", "O -0.145 -0.428 -0.104", "O -1.170 -2.088 -2.518", "H 2.397 -0.688 -0.384", "H 1.109 0.900 2.894", "H 3.833 2.288 1.648", "H -0.850 1.244 -2.906", "H -2.590 1.887 0.325", "H 0.893 -1.181 2.140", "H -2.228 -0.236 1.143", "H -1.040 -2.610 -1.144", "H -0.993 -1.114 -2.477", "H -2.078 -2.176 -2.848"], "saddle 2": ["O 0.478 -2.763 1.568", "Si -0.575 -1.719 0.901", "O -1.972 -1.782 1.729", "O -0.931 -2.026 -0.674", "O -0.002 -0.170 0.877", "Si 1.619 0.511 0.219", "O 1.701 1.371 1.629", "O 2.074 -1.073 0.026", "F 3.086 1.109 -0.365", "O -0.178 2.194 -3.162", "P -0.518 1.326 -1.890", "O -0.809 -0.101 -2.474", "O -1.646 1.958 -1.163", "O 0.795 1.238 -1.063", "O -1.518 1.622 1.447", "H 1.392 -2.631 1.257", "H -1.961 -1.808 2.698", "H -1.295 -2.882 -0.949", "H 2.466 1.963 1.684", "H 2.949 -1.208 -0.366", "H 0.561 1.874 -3.710", "H -0.893 -0.855 -1.817", "H -1.737 1.878 0.503", "H -0.744 0.669 1.243", "H -2.342 1.303 1.853"], "intermediate 2": ["O -1.851 1.925 -0.441", "Si -1.998 0.376 -0.869", "O -3.201 -0.302 -0.007", "O -2.321 0.166 -2.449", "O -0.575 -0.431 -0.457", "Si 1.228 -0.249 -1.184", "O 1.222 -1.897 -1.188", "O 0.471 0.698 -2.305", "F 2.755 -0.084 -1.844", "O 2.516 2.018 2.054", "P 1.235 1.285 1.499", "O 0.874 0.249 2.621", "O 0.197 2.299 1.204", "O 1.698 0.462 0.261", "O -0.559 -1.825 1.745", "H -1.108 2.144 0.185", "H -3.533 -1.178 -0.257", "H -1.572 0.364 -3.038", "H 2.054 -2.299 -1.480", "H 1.044 1.106 -2.970", "H 3.254 1.444 2.324", "H 0.321 -0.541 2.352", "H -1.419 -1.979 2.172", "H -0.102 -2.683 1.743", "H -0.631 -1.066 0.326"], "saddle 3": ["O -3.480 0.084 -0.170", "Si -2.051 0.494 -0.846", "O -2.183 0.318 -2.466", "O -1.761 2.020 -0.371", "O -0.826 -0.494 -0.337", "Si 1.309 -0.708 -1.199", "O 0.874 -2.272 -1.061", "O 0.614 0.263 -2.316", "F 2.813 -0.859 -1.828", "O 2.959 1.790 1.510", "P 1.522 1.247 1.161", "O 0.974 0.673 2.507", "O 0.737 2.336 0.540", "O 1.726 0.003 0.230", "O -0.784 -1.253 2.240", "H -3.920 -0.727 -0.468", "H -1.312 0.285 -2.904", "H -0.848 2.206 -0.030", "H 1.549 -2.916 -1.329", "H 1.182 0.556 -3.046", "H 3.558 1.165 1.957", "H 0.287 -0.065 2.445", "H -0.455 -2.141 2.456", "H -1.610 -1.146 2.740", "H -0.875 -0.861 0.583"], "the products' complex": ["O -0.058 1.208 2.459", "Si -1.193 0.156 1.883", "O -2.147 0.780 0.730", "O -2.231 -0.299 3.056", "O -0.251 -1.051 1.301", "Si 2.445 0.559 -0.057", "O 1.959 1.856 0.765", "O 2.372 -0.837 0.746", "F 3.967 0.785 -0.477", "O 0.756 1.369 -3.548", "P 0.279 0.661 -2.224", "O -0.208 -0.747 -2.689", "O -0.699 1.432 -1.422", "O 1.653 0.445 -1.498", "O -1.199 -2.342 -0.872", "H -0.343 1.937 3.033", "H -1.684 1.034 -0.111", "H -1.882 -0.684 3.874", "H 1.246 1.733 1.443", "H 1.463 -1.075 1.064", "H 0.042 1.667 -4.139", "H -0.614 -1.352 -1.987", "H -0.895 -3.258 -0.988", "H -0.610 -1.590 0.549", "H -2.170 -2.387 -0.890"], "saddle 4": ["O 0.522 -2.726 1.532", "Si -0.549 -1.681 0.894", "O -1.936 -1.781 1.737", "O -0.925 -1.972 -0.681", "O 0.009 -0.131 0.884", "Si 1.679 0.560 0.244", "O 1.859 1.361 1.675", "O 2.082 -1.026 -0.023", "F 3.137 1.155 -0.326", "O -0.008 2.220 -3.177", "P -0.402 1.359 -1.917", "O -0.574 -0.091 -2.489", "O -1.614 1.944 -1.292", "O 0.838 1.361 -0.980", "O -1.574 1.643 1.315", "H 1.429 -2.583 1.204", "H -1.911 -1.821 2.705", "H -1.280 -2.829 -0.964", "H 1.182 1.198 2.347", "H 2.955 -1.168 -0.419", "H 0.781 1.927 -3.667", "H -0.747 -0.829 -1.829", "H -1.761 1.880 0.357", "H -0.784 0.711 1.173", "H -2.407 1.321 1.699"]}, "run_times": ["search by a learned potential (OrbMol-v2) plus a model of solvation (25 atoms): 497 s on 32 vCPUs (AMD EPYC).", "convergence of saddles, with the descents to their ends, by B3LYP-D4 in C-PCM water, in PySCF, 4 runs (25 atoms): 868 to 1,079 s each on 16 vCPUs (AMD EPYC, Intel Xeon).", "relaxation of the lowest candidates by B3LYP-D4 in C-PCM water, in PySCF, 5 runs (25 atoms): 407 to 737 s each on 16 vCPUs (AMD EPYC, Intel Xeon).", "vibrations by B3LYP-D4 in C-PCM water, in PySCF, 9 runs (25 atoms): 413 to 724 s each on 32 vCPUs (AMD EPYC, Intel Xeon).", "def2-TZVPD single points in PySCF, in four functionals in SMD water, and in ωB97M-V also in C-PCM and a vacuum, 9 runs (25 atoms): 634 to 843 s each on 8 vCPUs (AMD EPYC, Intel Xeon).", "search by a learned potential (OrbMol-v2) plus a model of solvation, 3 runs (11 to 14 atoms): 104 to 210 s each on 16 vCPUs (AMD EPYC, Intel Xeon).", "relaxation of the lowest candidates by B3LYP-D4 in C-PCM water, in PySCF (14 atoms): 283 s on 8 vCPUs (AMD EPYC).", "vibrations by B3LYP-D4 in C-PCM water, in PySCF, 2 runs (13 to 14 atoms): 157 to 184 s each on 16 vCPUs (AMD EPYC, Intel Xeon).", "relaxation of the lowest candidates by B3LYP-D4 in C-PCM water, in PySCF, 4 runs (8 to 13 atoms): 57 to 359 s each on 4 vCPUs (AMD EPYC).", "vibrations by B3LYP-D4 in C-PCM water, in PySCF, 3 runs (8 to 11 atoms): 62 to 162 s each on 4 vCPUs (AMD EPYC).", "search by a learned potential (OrbMol-v2) plus a model of solvation, 2 runs (8 to 9 atoms): 161 to 208 s each on 4 vCPUs (AMD EPYC).", "def2-TZVPD single points in PySCF, in four functionals in SMD water, and in ωB97M-V also in C-PCM and a vacuum, 5 runs (8 to 14 atoms): 99 to 300 s each on 4 vCPUs (AMD EPYC, Intel Xeon)."]}